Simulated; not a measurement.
{"formula": "LaS2", "space_group": "Pnma", "property": "point defect", "of": {"defect": "P on S's site", "site": ["S", "4c", 0.3939, 0.25, 0.1432]}, "method": {"name": "HSE06 supercell at one k-point, with the atoms held where r²SCAN left them after a search in PBEsol, and corrected for its size", "program": "VASP 6.6.1, with our DFT code for the band gap and the permittivities, and pydefect 0.10.1 for the correction"}, "notes": ["Only the nearest neighbours are listed, so longer bonds may be left out."], "caution": "Some of these results are doubtful; see the notes after them.", "structure": {"cell": {"a": 8.185, "b": 16.42, "c": 4.165}, "sites": [["La", "8d", 0.1301, 0.1116, 0.2161], ["S", "4c", 0.0995, 0.25, 0.6591], ["S", "4c", 0.3939, 0.25, 0.1432], ["S", "8d", 0.1255, 0.5672, 0.2378]], "relaxed_in": "r²SCAN", "starting_structure": "a calculated one from the Materials Project"}, "values": {"host_band_gap_eV": 1.3, "stable_charges": null, "transition_levels": [{"charges": "+1/-1", "above_valence_band_eV": null, "below_conduction_band_eV": null}]}, "ground_state": {"method": "r²SCAN", "program": "our DFT code", "energy_above_hull_meV_per_atom": 0, "magnetic_order": "none"}, "notes_on_the_results": {"notes": ["Charges from +3 to −1 were calculated, in a supercell of 96 atoms whose images lie 11.7 Å apart. There, at one mean-value k-point, away from Γ, VASP relaxed 16 defect structures with PBEsol, and then, with r²SCAN, the best at each charge that the defect held. A relaxation stops, often at its first step in the second functional, once it is predicted to gain under 4 meV more in the first or 8 meV in the second, and that gain is counted. One that runs out of steps may have up to 50 meV left. The size correction (after Kumagai and Oba) uses a static permittivity of 16.3 to 19.6 by axis. Of three sites it is on the one that is lowest at a charge of −1, by 0.22 and 2.07 eV in PBEsol. Its other charges were started only there, and on another site its levels may differ.", "VASP then ran HSE06 on three of the defect's structures and on the perfect cell, with the atoms held. Those are the states that were stable in r²SCAN or might become so, and the hybrid hasn't tested any other charge. The valence-band top is the perfect cell's highest level, moved by r²SCAN's step from its k-point to the true top, and the gap of 1.3 eV is HSE06's by our DFT code.", "As the Fermi level rises through the gap, the defect's charge seems to go from +1 to −1. (+1/−1) isn't settled: at a charge of 0, not every starting structure settled in the search for a distortion that traps its hole. Whatever that state's energy, the charges +1 and −1 cross 0.36 eV above the valence-band top and 0.94 eV below the conduction-band bottom, so the acceptor level is at least that deep. The charge of +1 may not be stable at all, since the state at a charge of 0 may lie lower.", "Counting from the valence-band top, the study from r²SCAN's energies, in the same gap, has (+1/−1) unsettled at 0.29 eV.", "At a charge of −1, it has 2 S at 2.13 Å, where S had 1 S at 2.10 Å, and one S atom has moved 0.8 Å towards the defect's site. At a charge of +1, it has 2 S at 2.09 to 2.33 Å, where S had 1 S at 2.10 Å, and lies 0.5 Å off the site.", "Much of the conduction-band bottom lies on La, whose 4f levels r²SCAN misplaces, so the defect's levels are less sure than usual. Not every starting structure settled in the search for a distortion that traps a hole at a charge of −1, so a lower state at a charge of 0 may have been missed.", "The remaining notes are on the crystal's structure and ground state.", "The crystal's relaxation began in space group Pna2_1 with 24 atoms in the primitive cell, and ended within 0.03 Å of the higher symmetry of space group Pnma.", "At its size, the gap in r²SCAN is typically 20 to 40% too narrow, by our tests, and can be under half the real one."], "on_the_method": {"known_error": "Only two deep acceptors' levels were checked, which were 0.06 and 0.13 eV deeper than measured."}}, "run_times": {"this_property": ["Our DFT code, r²SCAN single point (24 atoms, 16 k-points): 20 s on 4 vCPUs (AMD EPYC).", "Our DFT code, HSE06 single point with band energies (24 atoms, 30 k-points, bands at 1 k-point): 3.4 min on 32 vCPUs (AMD EPYC).", "Our DFT code, r²SCAN single point with band energies (24 atoms, 32 k-points, bands at 4 k-points): 36 s on 4 vCPUs (AMD EPYC).", "Our DFT code, r²SCAN DFPT Γ-point phonons, permittivity and Born charges with their ground state (24 atoms, 40 k-points, further k-points of its own for the field's response): 2.6 min on 16 vCPUs (AMD EPYC).", "pydefect, finite-size charge corrections, 37 runs: 2 to 6 s each on 4 vCPUs (AMD EPYC), summing to 1.7 min.", "Its runs, timed or not, include those on the perfect crystal, and the semilocal search for the defect's structures."]}}